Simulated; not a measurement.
{"formula": "CaTbCuSe2S", "space_group": "Cmcm", "property": "effective masses", "method": {"name": "r²SCAN without spin–orbit coupling or phonons, as the bare bands' conductivity masses, averaged over each edge's carriers at 300 K", "program": "Our DFT code and BoltzTraP2 26.3.1", "known_error": "We have no test with 4f electrons in the core, and in our tests against HSE06 with spin–orbit coupling, r²SCAN's mean masses were 8% off for the electrons of 12 semiconductors and 13% off for the holes of nine, which were mostly too light."}, "notes": ["A carrier's mass is the harmonic mean over directions.", "The distance to the next band is the least at one k-point, among the states within 0.1 eV of the edge.", "Real 4f levels, which are left out, can lie within the gap, and then take the place of a band edge.", "Coordinates of k are in the reciprocal axes of the conventional cell.", "The remaining notes are on the crystal's structure and ground state.", "Tb is calculated as trivalent, with its 4f electrons held in the core, so their moment and levels are left out. Its PAW file is pslibrary's, regenerated with an added f projector that was set by agreement with VASP.", "r²SCAN puts Cu's and Ag's filled d levels too high, so such a compound's gap is typically 0.6 to 1.1 eV too narrow, and can close."], "structure": {"cell": {"a": 3.958, "b": 13.001, "c": 10.337}, "sites": [["Ca", "4c", 0, 0.2578, 0.25], ["Tb", "4a", 0, 0, 0], ["Cu", "4c", 0, 0.5209, 0.25], ["Se", "8f", 0, 0.3543, 0.5729], ["S", "4c", 0, 0.9197, 0.25]], "relaxed_in": "r²SCAN", "starting_structure": "a calculated one from the Open Quantum Materials Database"}, "values": {"electron_mass_mₑ": 0.63, "electron_masses_by_direction_mₑ": {"along a": 0.36, "along b": 1.0, "along c": 1.0}, "electron_density_of_states_mass_mₑ": 0.73, "effective_density_of_conduction_states_at_300_K_per_cm3": 1.6e+19, "conduction_bottom_at": "zone-boundary point k = (0, 1, 0)", "distance_to_the_next_conduction_band_eV": 0.38, "hole_mass_mₑ": 0.98, "hole_masses_by_direction_mₑ": {"along c": 0.78, "along a": 0.93, "along b": 1.4}, "hole_density_of_states_mass_mₑ": 1.0, "effective_density_of_valence_states_at_300_K_per_cm3": 2.6e+19, "valence_top_at": "Γ", "distance_to_the_next_valence_band_eV": 0.0}, "ground_state": {"method": "r²SCAN", "program": "our DFT code", "energy_above_hull_meV_per_atom": 4, "magnetic_order_without_4f_moments": "none"}, "run_times": {"this_property": ["Our DFT code, r²SCAN single point with band energies, 2 runs (12 atoms, 48 k-points): 9 s (bands at 30 k-points) and 10 s (bands at 50 k-points) on 4 vCPUs (AMD EPYC).", "Our DFT code, r²SCAN single point with band energies, 4 runs (12 atoms, 48 k-points): from 8 s (bands at 237 k-points) to 25 s (bands at 145 k-points) on 16 vCPUs, summing to 59 s.", "BoltzTraP2, band interpolation and Boltzmann transport (12 atoms, 6 bands, 426 irreducible k-points): 11 s on 4 vCPUs (AMD EPYC).", "Together these used 18 vCPU-minutes."]}}